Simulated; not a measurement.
{"formula": "La2Ni5Ga4", "space_group": "Fmmm", "property": "plasma frequency and Fermi velocity", "method": {"name": "r²SCAN", "program": "The DFT code and BoltzTraP2 26.3.1", "known_error": "In our tests on 28 metals, its plasma frequencies missed the measured ones by 13% in the median and were mostly too high, most of all in the magnets Fe and FeSn, at 1.7 and 2.6 times the measured."}, "notes": ["BoltzTraP2 interpolated the bands from 1337 irreducible k-points. The sums over the Fermi surface are at 300 K, without spin–orbit coupling. The plasma frequency is Drude's, unscreened. All electrons are taken to have one mean free path λ, which isn't calculated. Correlations that make electrons heavier are left out.", "These are the figures of the magnetic order that is given, and can change much with that order."], "caution": "The crystal's structure or ground state is in some doubt; see the notes after the results.", "values": {"plasma_frequency_eV": 3.19, "rms_fermi_velocity_1e5_m_per_s": 3.23, "resistivity_times_mean_free_path_1e-16_ohm_m2": 16.7, "lowest_plasma_frequency_eV": 2.75, "highest_plasma_frequency_eV": 3.61, "resistivity_times_mean_free_path_along_best_axis_1e-16_ohm_m2": 14.2, "resistivity_times_mean_free_path_along_worst_axis_1e-16_ohm_m2": 21.0, "spin_polarisation_of_current_percent": 8}, "structure": {"cell": {"a": 5.416, "b": 9.463, "c": 14.42}, "sites": [["La", "8i", 0, 0, 0.363], ["Ni", "4a", 0, 0, 0], ["Ni", "8e", 0.25, 0.25, 0], ["Ni", "8f", 0.25, 0.25, 0.25], ["Ga", "16m", 0, 0.1619, 0.1267]], "relaxed_in": "r²SCAN", "starting_structure": "a calculated one from the Alexandria database"}, "ground_state": {"method": "r²SCAN", "program": "dft", "energy_above_hull_meV_per_atom": 39, "magnetic_order": "ferromagnetic", "kind_of_order_is_decided_in_this_method": false}, "notes_on_the_results": {"notes": ["The plasma frequency is 3.61 eV along c, 3.16 along b and 2.75 along a, with a root mean square of 3.19.", "The resistivity times λ is 14.2 × 10⁻¹⁶ Ω m² along c, 16.1 along b and 21.0 along a, with a harmonic mean of 16.7.", "The mean plasma frequency is 2.35 eV for the majority spin and 2.16 eV for the minority spin, which add in squares. In these sums the two spins have 0.36 and 0.27 states per eV and atom, with root-mean-square velocities of 3.14 and 3.34 × 10⁵ m/s. With one relaxation time, the current's spin polarisation is 8%, in favour of the majority spin.", "The remaining notes are on the crystal's structure and ground state.", "The magnetic order is undecided, since the lowest states are too close to rank with confidence. DFT often gives a metal weak moments that the real one lacks, so this one's may not be real."]}, "run_times": {"this_property": ["r²SCAN single point with band energies, 9 runs (11 atoms, 480 k-points, spin-polarised): from 26 s (bands at 90 k-points) to 68 s (bands at 593 k-points) on 16 vCPUs, summing to 6.8 min.", "BoltzTraP2, band interpolation and Boltzmann transport, 4 runs (11 atoms, 14 bands): from 4 s (90 irreducible k-points) to 15 s (1,337 irreducible k-points) on 4 vCPUs (AMD EPYC), summing to 30 s.", "Together these used 1.9 vCPU-hours."]}}